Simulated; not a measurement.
{"formula": "Cs2BiBr5", "space_group": "Pnma", "property": "refractive index and optical absorption", "method": {"name": "r²SCAN+rVV10 by independent particles, moved to HSE06's gap, without excitons, local fields, phonons or spin–orbit coupling", "program": "dft", "known_error": "In our tests on 54 crystals with direct gaps over 1.2 eV, it missed the refractive index measured below the gap by 3% on average, while Abbe numbers were about a quarter too high, and absorption near the edge was often only half the measured."}, "notes": ["If p, d or f levels of Bi form a band edge, spin–orbit coupling mixes them, which can brighten a weak or forbidden transition, though not one that parity forbids.", "The onsets share the error of HSE06's gap. In our tests on 56 compounds of Tl, Pb or Bi, HSE06 without spin–orbit coupling missed the measured gap by 0.5 eV on average, and was usually too wide.", "Coordinates of k are in the reciprocal axes of the conventional cell.", "The remaining notes are on the crystal's structure and ground state.", "Without spin–orbit coupling, the gap in r²SCAN+rVV10 of a compound of Pb, Bi or Po can be far wider than the real one, as it is in PbTe and Bi₂Te₃.", "With spin–orbit coupling a gap in r²SCAN+rVV10 is usually too narrow, so it needn't be nearer the real one than the gap without."], "caution": "Some of these results are doubtful; see the notes after them.", "structure": {"cell": {"a": 13.852, "b": 9.612, "c": 8.883}, "sites": [["Cs", "8d", 0.1668, 0.0106, 0.0849], ["Bi", "4c", 0.0004, 0.25, 0.5538], ["Br", "4c", 0.0169, 0.25, 0.8939], ["Br", "4c", 0.1863, 0.25, 0.4062], ["Br", "4c", 0.3019, 0.25, 0.8644], ["Br", "8d", 0.0594, 0.552, 0.6711]], "relaxed_in": "r²SCAN+rVV10", "starting_structure": "a calculated one from the Alexandria database"}, "values": {"refractive_index_at_long_wavelengths": 2.02, "electronic_permittivity": 4.09, "refractive_index_at_589_nm": 2.12, "refractive_index_at_589_nm_by_polarisation": {"along a": 2.07, "along b": 2.14, "along c": 2.14}, "birefringence_at_long_wavelengths": 0.044, "birefringence_at_589_nm": 0.063, "abbe_number": 14, "onset_of_direct_absorption_at_1_per_μm_eV": 3.88, "onset_above_band_gap_eV": 0.0, "onset_of_direct_absorption_at_10_per_μm_eV": 3.96, "direct_absorption_at_589_nm_per_μm": 0, "efficiency_of_an_ideal_solar_cell_0.5_μm_thick_by_direct_absorption_percent": 0.1}, "ground_state": {"method": "r²SCAN+rVV10", "program": "dft", "energy_above_hull_meV_per_atom": 25, "magnetic_order": "none"}, "notes_on_the_results": {"notes": ["Every transition is moved up by 0.53 eV, which makes the least direct gap 3.88 eV, as in HSE06. That is also its band gap.", "The transition across r²SCAN+rVV10's least direct gap, at a point near k = (0, 0.43, 0.5), is weak: its Kane energy 2|p|²/m is 0.37 eV, as a mean over polarisations (0.11 along a, 0.05 along b and 0.94 along c). Several states lie at each end, and the Kane energy is summed over those at one end. The first transition at that point whose mean Kane energy is 1 eV or more lies 0.05 eV higher. But absorption is strong just above that gap, so the transition across the least direct gap doesn't describe the edge.", "The polarisations' onsets lie close together: their spread, from where one reaches 1 per μm to where all do, is 0.03 eV.", "Up to 11 eV, the mean ε₂, smoothed, has peaks of 7.9 at 5.0 eV and 3.9 at 8.9 eV.", "Spin–orbit coupling, which is left out, narrows the least direct gap by 0.88 eV, and may move the onsets by as much. A solar cell's efficiency could be far from this one.", "The remaining notes are on the crystal's structure and ground state.", "The ground state's band edges weren't searched for again with spin–orbit coupling, so its gap with that may be too wide."]}, "run_times": {"this_property": ["HSE06 single point with band energies (32 atoms, 4 k-points, bands at 3 k-points): 4.7 min on 32 vCPUs (AMD EPYC).", "r²SCAN+rVV10 single point with independent-particle optics, 2 runs (32 atoms, 18 k-points): 58 s (1 k-point for the optics, 78 empty bands) and 25 min (199 empty bands) on 16 vCPUs.", "Together these used 9.3 vCPU-hours."]}}